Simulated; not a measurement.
{"material": "Nb₃Ga₂ on GaSb(110)", "family": "metallic compounds on III–V and II–VI semiconductors", "design": {"semiconductor": "GaSb", "face": "(110)", "contact": "Nb3Ga2"}, "name": "Nb₃Ga₂ on GaSb(110)", "semiconductor": "GaSb", "semiconductor_face": "(110)", "contact": "Nb3Ga2", "contact_structure": "relaxed from COD 1523839", "contact_space_group": "P4/mbm", "spin": "none, so any magnetic order is left out", "terminating_element": null, "segregated_element": null, "method": "Periodic cells of alternating semiconductor and contact, each with two interfaces and its own orientation of the contact, which takes the strain. The learned potential PET-MAD chose each cell's endings and arrangement. Our DFT code then relaxed all but the semiconductor's middle in r²SCAN (PAW, 480 eV). A barrier joins r²SCAN's Fermi level to the bulk's HSE06 band edges through the electrostatic potential in that middle, with spin–orbit coupling in the valence edge. It and the interface energy are means of the cell's two interfaces. The interface energy is against the bulk semiconductor and the strained contact, whose strain energy is the learned potential's, at the chemical potentials given, which are in the middle of any range that is left free, and against the pure element for any added atoms. That with no reservoir has each cell at the potentials that favour it least, of those that the two crystals allow. A relaxation has settled once its forces are under 0.12 eV/Å and the next step promises under 0.03 eV, or once they are under 0.35 eV/Å and two steps have gained under 0.03 eV.", "check_against_measurements": {"summary": "This method failed its comparison with measurements on such contacts. Against 47 published barriers of cleanly laid contacts on III–V crystals, nearly all pure metals and two on an antimony-covered face, it was 0.30 eV off (root mean square), and 0.19 eV too low on average. The difference between two contacts on one crystal was 0.22 eV off, which is worse than the 0.17 eV of predicting none, though the difference between two semiconductors under one metal did beat that. These compounds, the ordered alloys and interface energies are unchecked. So these values are this method's, and aren't known to be a real contact's.", "properties": {}}, "notes": ["with one cell, the barrier is that of the arrangement found, and another search could give a different one", "every interface is clean and at 0 K; the search lets the outer 3 to 4 Å of each crystal mix, which for a reactive metal can take up most or all of the contact, as that may be only 11 Å thick", "the search is short and can miss the lowest arrangement, and the barriers have no image lowering or band bending", "the k-mesh is shifted to leave out the zone's centre, so states at a band's very edge aren't sampled; a negative barrier means that the Fermi level lies in the band, and its size is rough", "VASP supplied the band edges' small steps from the k-mesh to the true extrema, and the spin–orbit shift"], "caution": "Some of these results are doubtful; see the notes after them.", "electron_barrier_eV": 0.26, "hole_barrier_eV": 0.28, "hse06_band_gap_eV": 0.54, "interface_energy_J_per_m2": 1.1, "interface_energy_with_no_reservoir_J_per_m2": 1.17, "values_are": "means over the cells", "cells_without_a_result": 0, "barrier_standard_error_eV": 0.14, "barrier_standard_error_is": "from the 0.14 eV by which such a contact's cells usually scatter", "chemical_potentials_against_the_elements_eV": {"Ga": -0.23, "Sb": -0.23, "Nb": -0.59}, "cells": [{"contact_face": "(110)", "contact_strains_percent": [2.5, 0.9], "area_angstrom2": 106.4, "formula": "Ga96Nb60Sb52", "electron_barrier_eV": 0.26, "hole_barrier_eV": 0.28, "interface_energy_J_per_m2": 1.1, "rough_electron_barriers_at_the_semiconductors_upper_and_lower_faces_from_the_field_in_its_middle_eV": [0.33, 0.19], "k_mesh": [4, 4, 1], "largest_force_eV_per_angstrom": 0.075, "relaxation_settled": true, "thickest_mixed_layer_angstrom": 0.0, "contact_atoms": 103, "contact_atoms_over_3.6_angstrom_from_the_semiconductors": 73, "structure_from_the_learned_potential": {"lattice_angstrom": [[8.672, 6.132, 0.0], [-8.672, 6.132, 0.0], [-1.391, -1.969, 45.029]], "species": ["Nb", "Nb", "Nb", "Nb", "Nb", "Nb", "Nb", "Nb", "Nb", "Nb", "Nb", "Nb", "Ga", "Ga", "Ga", "Nb", "Nb", "Nb", "Nb", "Nb", "Nb", "Ga", "Ga", "Ga", "Ga", "Ga", "Ga", "Ga", "Ga", "Sb", "Ga", "Sb", "Ga", "Sb", "Ga", "Sb", "Ga", "Sb", "Sb", "Sb", "Ga", "Sb", "Ga", "Ga", "Sb", "Ga", "Sb", "Ga", "Sb", "Ga", "Ga", "Sb", "Sb", "Ga", "Sb", "Ga", "Sb", "Ga", "Sb", "Ga", "Sb", "Sb", "Sb", "Sb", "Ga", "Ga", "Ga", "Ga", "Sb", "Sb", "Sb", "Sb", "Ga", "Ga", "Ga", "Ga", "Sb", "Sb", "Sb", "Sb", "Ga", "Ga", "Ga", "Ga", "Sb", "Sb", "Sb", "Sb", "Ga", "Ga", "Ga", "Ga", "Sb", "Sb", "Sb", "Sb", "Ga", "Ga", "Ga", "Ga", "Sb", "Sb", "Sb", "Sb", "Ga", "Ga", "Ga", "Ga", "Sb", "Sb", "Ga", "Ga", "Ga", "Sb", "Sb", "Ga", "Ga", "Ga", "Sb", "Sb", "Ga", "Ga", "Sb", "Sb", "Sb", "Sb", "Ga", "Sb", "Ga", "Ga", "Sb", "Ga", "Ga", "Ga", "Ga", "Ga", "Ga", "Ga", "Ga", "Nb", "Nb", "Nb", "Nb", "Nb", "Nb", "Ga", "Ga", "Ga", "Nb", "Nb", "Nb", "Nb", "Nb", "Nb", "Nb", "Nb", "Nb", "Nb", "Nb", "Nb", "Ga", "Ga", "Ga", "Ga", "Ga", "Ga", "Nb", "Nb", "Nb", "Ga", "Ga", "Ga", "Nb", "Nb", "Nb", "Ga", "Ga", "Ga", "Nb", "Nb", "Nb", "Nb", "Nb", "Nb", "Nb", "Nb", "Nb", "Nb", "Nb", "Nb", "Ga", "Ga", "Ga", "Ga", "Ga", "Ga", "Nb", "Nb", "Nb", "Ga", "Ga", "Ga", "Nb", "Nb", "Nb", "Ga", "Ga", "Ga"], "cartesian_positions_angstrom": [[-6.025, 5.743, -19.573], [-0.254, 1.669, -19.567], [-3.134, 3.71, -19.544], [2.622, 2.676, -18.813], [-0.25, 10.875, -18.8], [-0.26, 4.731, -18.776], [2.65, 8.833, -18.774], [5.522, 6.782, -18.736], [-3.151, 6.784, -18.731], [-3.166, 9.824, -18.06], [-0.258, 7.778, -18.04], [2.648, 5.787, -18.018], [-7.466, 6.767, -17.667], [-4.595, 4.729, -17.616], [-1.682, 2.686, -17.592], [7.471, 6.355, -16.597], [4.542, 8.462, -16.589], [-5.025, 7.15, -16.593], [0.748, 3.084, -16.555], [-2.146, 5.069, -16.512], [1.657, 10.501, -16.482], [-1.008, 9.782, -16.44], [3.346, 3.724, -16.422], [0.468, 5.81, -16.351], [1.945, 7.804, -16.334], [4.83, 5.776, -16.211], [-2.404, 7.724, -16.193], [-7.451, 6.909, -15.188], [-1.878, 2.306, -14.939], [-4.458, 4.915, -14.676], [2.244, 9.126, -14.204], [-0.377, 4.565, -14.153], [2.129, 3.079, -14.127], [-0.174, 10.906, -14.071], [-2.303, 9.04, -14.027], [4.372, 4.607, -13.791], [-4.355, 6.022, -12.093], [-2.146, 1.707, -12.088], [2.186, 7.718, -11.973], [-6.478, 7.664, -11.935], [0.038, 6.116, -11.93], [-2.169, 7.56, -11.874], [4.43, 6.279, -11.788], [-0.053, 0.134, -11.776], [-4.343, 4.6, -9.828], [-2.159, 3.085, -9.815], [0.037, 4.59, -9.763], [2.157, 9.224, -9.761], [-0.027, 10.722, -9.736], [-2.186, 9.172, -9.74], [2.207, 3.07, -9.741], [4.355, 4.628, -9.718], [-2.162, 1.563, -7.619], [-4.338, 6.114, -7.612], [2.172, 7.673, -7.602], [0.011, 6.135, -7.587], [-6.498, 7.656, -7.59], [-0.011, 12.274, -7.577], [-2.17, 7.648, -7.579], [4.352, 6.156, -7.558], [-4.336, 4.599, -5.42], [0.0, 10.731, -5.42], [0.0, 4.599, -5.42], [4.336, 4.599, -5.42], [-2.168, 9.198, -5.42], [2.168, 3.066, -5.42], [2.168, 9.198, -5.42], [-2.168, 3.066, -5.42], [-2.168, 7.665, -3.252], [2.168, 1.533, -3.252], [2.168, 7.665, -3.252], [-2.168, 1.533, -3.252], [0.0, 0.0, -3.252], [4.336, 6.132, -3.252], [-4.336, 6.132, -3.252], [0.0, 6.132, -3.252], [0.0, 10.731, -1.084], [4.336, 4.599, -1.084], [-4.336, 4.599, -1.084], [0.0, 4.599, -1.084], [2.168, 3.066, -1.084], [-2.168, 3.066, -1.084], [-2.168, 9.198, -1.084], [2.168, 9.198, -1.084], [2.168, 1.533, 1.084], [-2.168, 1.533, 1.084], [-2.168, 7.665, 1.084], [2.168, 7.665, 1.084], [4.336, 6.132, 1.084], [0.0, 6.132, 1.084], [-8.672, 6.132, 1.084], [-4.336, 6.132, 1.084], [4.336, 4.599, 3.252], [0.0, 4.599, 3.252], [0.0, 10.731, 3.252], [-4.336, 4.599, 3.252], [-2.168, 3.066, 3.252], [2.168, 9.198, 3.252], [2.168, 3.066, 3.252], [-2.168, 9.198, 3.252], [-2.168, 1.533, 5.42], [2.168, 7.665, 5.42], [2.168, 1.533, 5.42], [-2.168, 7.665, 5.42], [0.0, 6.132, 5.42], [-4.336, 6.132, 5.42], [4.336, 6.132, 5.42], [0.0, 0.0, 5.42], [0.012, 10.695, 7.527], [-4.376, 4.574, 7.572], [-2.176, 3.098, 7.579], [-2.169, 9.196, 7.583], [2.187, 3.08, 7.602], [0.001, 4.586, 7.612], [4.355, 4.623, 7.616], [2.145, 9.139, 7.636], [0.07, 0.15, 9.496], [-4.423, 6.248, 9.616], [-2.14, 7.62, 9.733], [-2.143, 1.57, 9.778], [4.348, 6.14, 9.825], [0.023, 5.998, 9.866], [2.145, 7.626, 9.862], [2.171, 1.704, 9.868], [0.092, 10.84, 11.575], [-4.313, 4.8, 11.919], [-2.083, 9.184, 11.928], [3.968, 4.573, 11.987], [-1.068, 2.35, 12.067], [0.789, 8.351, 12.093], [-0.086, 4.971, 12.504], [2.439, 2.331, 12.695], [-3.123, 6.947, 12.955], [-8.145, 5.878, 13.998], [4.881, 5.858, 14.148], [-2.381, 1.778, 14.166], [3.361, 9.885, 14.153], [2.043, 7.765, 14.166], [-0.977, 9.984, 14.216], [-0.613, 7.269, 14.276], [-2.601, 4.44, 14.278], [2.252, 5.119, 14.321], [-3.544, 9.27, 14.34], [0.225, 2.43, 14.354], [-5.507, 6.432, 14.397], [2.7, 2.747, 15.384], [-0.205, 4.839, 15.41], [-3.057, 6.831, 15.438], [4.152, 7.874, 15.821], [1.234, 9.902, 15.824], [7.032, 5.865, 15.844], [1.23, 6.844, 16.579], [-1.66, 8.883, 16.598], [4.127, 4.795, 16.575], [-4.517, 4.806, 16.566], [-7.426, 6.837, 16.547], [-1.626, 2.783, 16.587], [-1.631, 5.825, 17.371], [-4.532, 7.87, 17.348], [1.253, 3.788, 17.335], [2.693, 8.895, 17.759], [-0.199, 10.935, 17.764], [5.579, 6.854, 17.773], [-3.816, 5.823, 19.006], [1.965, 1.734, 18.988], [-0.912, 3.776, 19.012], [-3.509, 3.184, 19.007], [-6.406, 5.223, 18.999], [-0.622, 1.134, 18.998], [0.536, 5.825, 19.011], [-2.37, 7.873, 19.016], [3.416, 3.785, 19.005], [3.119, 6.429, 19.004], [0.225, 8.469, 19.003], [6.008, 4.383, 19.002], [2.696, 8.894, 20.207], [-0.197, 10.937, 20.211], [5.584, 6.853, 20.213], [1.252, 3.779, 20.68], [-1.641, 5.825, 20.678], [-4.54, 7.868, 20.679], [-1.644, 2.762, 21.414], [-4.535, 4.803, 21.415], [-7.424, 6.852, 21.403], [1.251, 6.851, 21.415], [-1.645, 8.894, 21.412], [4.138, 4.808, 21.416], [4.141, 7.874, 22.147], [1.255, 9.912, 22.145], [7.024, 5.828, 22.145], [-0.195, 4.806, 22.615], [-3.088, 6.85, 22.614], [2.692, 2.761, 22.617], [1.979, 7.866, 23.822], [-0.922, 9.914, 23.811], [4.854, 5.824, 23.833], [2.269, 5.228, 23.819], [-0.619, 7.272, 23.822], [-3.515, 9.312, 23.826], [-2.367, 1.746, 23.822], [-5.242, 3.791, 23.834], [-8.146, 5.827, 23.803], [0.225, 2.338, 23.824], [-2.657, 4.387, 23.827], [-5.555, 6.432, 23.822], [-0.19, 4.808, 25.061], [-3.088, 6.846, 25.057], [2.682, 2.777, 25.061]]}, "structure_relaxed_in_r2scan": {"lattice_angstrom": [[8.672, 6.132, 0.0], [-8.672, 6.132, 0.0], [-1.385, -1.975, 44.997]], "species": ["Nb", "Nb", "Nb", "Nb", "Nb", "Nb", "Nb", "Nb", "Nb", "Nb", "Nb", "Nb", "Ga", "Ga", "Ga", "Nb", "Nb", "Nb", "Nb", "Nb", "Nb", "Ga", "Ga", "Ga", "Ga", "Ga", "Ga", "Ga", "Ga", "Sb", "Ga", "Sb", "Ga", "Sb", "Ga", "Sb", "Ga", "Sb", "Sb", "Sb", "Ga", "Sb", "Ga", "Ga", "Sb", "Ga", "Sb", "Ga", "Sb", "Ga", "Ga", "Sb", "Sb", "Ga", "Sb", "Ga", "Sb", "Ga", "Sb", "Ga", "Sb", "Sb", "Sb", "Sb", "Ga", "Ga", "Ga", "Ga", "Sb", "Sb", "Sb", "Sb", "Ga", "Ga", "Ga", "Ga", "Sb", "Sb", "Sb", "Sb", "Ga", "Ga", "Ga", "Ga", "Sb", "Sb", "Sb", "Sb", "Ga", "Ga", "Ga", "Ga", "Sb", "Sb", "Sb", "Sb", "Ga", "Ga", "Ga", "Ga", "Sb", "Sb", "Sb", "Sb", "Ga", "Ga", "Ga", "Ga", "Sb", "Sb", "Ga", "Ga", "Ga", "Sb", "Sb", "Ga", "Ga", "Ga", "Sb", "Sb", "Ga", "Ga", "Sb", "Sb", "Sb", "Sb", "Ga", "Sb", "Ga", "Ga", "Sb", "Ga", "Ga", "Ga", "Ga", "Ga", "Ga", "Ga", "Ga", "Nb", "Nb", "Nb", "Nb", "Nb", "Nb", "Ga", "Ga", "Ga", "Nb", "Nb", "Nb", "Nb", "Nb", "Nb", "Nb", "Nb", "Nb", "Nb", "Nb", "Nb", "Ga", "Ga", "Ga", "Ga", "Ga", "Ga", "Nb", "Nb", "Nb", "Ga", "Ga", "Ga", "Nb", "Nb", "Nb", "Ga", "Ga", "Ga", "Nb", "Nb", "Nb", "Nb", "Nb", "Nb", "Nb", "Nb", "Nb", "Nb", "Nb", "Nb", "Ga", "Ga", "Ga", "Ga", "Ga", "Ga", "Nb", "Nb", "Nb", "Ga", "Ga", "Ga", "Nb", "Nb", "Nb", "Ga", "Ga", "Ga"], "cartesian_positions_angstrom": [[-6.03, 5.752, -19.552], [-0.256, 1.686, -19.53], [-3.143, 3.717, -19.52], [2.622, 2.671, -18.805], [-0.236, 10.887, -18.792], [-0.266, 4.732, -18.756], [2.658, 8.84, -18.75], [5.533, 6.792, -18.71], [-3.164, 6.789, -18.706], [-3.167, 9.853, -18.067], [-0.249, 7.812, -18.017], [2.637, 5.766, -18.004], [-7.46, 6.781, -17.659], [-4.602, 4.736, -17.608], [-1.696, 2.702, -17.584], [7.458, 6.382, -16.61], [4.523, 8.466, -16.54], [-5.027, 7.149, -16.564], [0.743, 3.098, -16.536], [-2.157, 5.09, -16.502], [1.644, 10.5, -16.483], [-1.029, 9.832, -16.434], [3.348, 3.717, -16.421], [0.458, 5.822, -16.34], [1.937, 7.774, -16.317], [4.815, 5.762, -16.181], [-2.391, 7.777, -16.216], [-7.496, 6.89, -15.187], [-1.851, 2.329, -14.933], [-4.475, 4.895, -14.696], [2.222, 9.095, -14.206], [-0.343, 4.568, -14.139], [2.141, 3.102, -14.136], [-0.106, 10.782, -14.041], [-2.314, 8.971, -14.013], [4.385, 4.59, -13.781], [-4.369, 6.009, -12.089], [-2.144, 1.706, -12.131], [2.21, 7.706, -11.96], [-6.483, 7.665, -11.956], [0.053, 6.118, -11.921], [-2.18, 7.529, -11.846], [4.439, 6.265, -11.784], [-0.053, 0.121, -11.816], [-4.346, 4.586, -9.821], [-2.15, 3.082, -9.839], [0.046, 4.584, -9.757], [2.152, 9.216, -9.762], [-0.03, 10.72, -9.75], [-2.188, 9.166, -9.735], [2.214, 3.062, -9.756], [4.358, 4.627, -9.707], [-2.161, 1.564, -7.625], [-4.338, 6.113, -7.616], [2.172, 7.67, -7.598], [0.014, 6.13, -7.591], [-6.498, 7.655, -7.594], [-0.012, 12.269, -7.586], [-2.168, 7.645, -7.574], [4.354, 6.152, -7.557], [-4.336, 4.599, -5.42], [0.0, 10.731, -5.42], [0.0, 4.599, -5.42], [4.336, 4.599, -5.42], [-2.168, 9.198, -5.42], [2.168, 3.066, -5.42], [2.168, 9.198, -5.42], [-2.168, 3.066, -5.42], [-2.168, 7.665, -3.252], [2.168, 1.533, -3.252], [2.168, 7.665, -3.252], [-2.168, 1.533, -3.252], [0.0, 0.0, -3.252], [4.336, 6.132, -3.252], [-4.336, 6.132, -3.252], [0.0, 6.132, -3.252], [0.0, 10.731, -1.084], [4.336, 4.599, -1.084], [-4.336, 4.599, -1.084], [0.0, 4.599, -1.084], [2.168, 3.066, -1.084], [-2.168, 3.066, -1.084], [-2.168, 9.198, -1.084], [2.168, 9.198, -1.084], [2.168, 1.533, 1.084], [-2.168, 1.533, 1.084], [-2.168, 7.665, 1.084], [2.168, 7.665, 1.084], [4.336, 6.132, 1.084], [0.0, 6.132, 1.084], [-8.672, 6.132, 1.084], [-4.336, 6.132, 1.084], [4.336, 4.599, 3.252], [0.0, 4.599, 3.252], [0.0, 10.731, 3.252], [-4.336, 4.599, 3.252], [-2.168, 3.066, 3.252], [2.168, 9.198, 3.252], [2.168, 3.066, 3.252], [-2.168, 9.198, 3.252], [-2.168, 1.533, 5.42], [2.168, 7.665, 5.42], [2.168, 1.533, 5.42], [-2.168, 7.665, 5.42], [0.0, 6.132, 5.42], [-4.336, 6.132, 5.42], [4.336, 6.132, 5.42], [0.0, 0.0, 5.42], [0.02, 10.693, 7.521], [-4.382, 4.568, 7.579], [-2.19, 3.09, 7.574], [-2.166, 9.202, 7.586], [2.192, 3.069, 7.615], [-0.006, 4.558, 7.588], [4.35, 4.619, 7.605], [2.141, 9.117, 7.655], [0.028, 0.144, 9.5], [-4.426, 6.234, 9.633], [-2.152, 7.616, 9.729], [-2.172, 1.573, 9.76], [4.337, 6.119, 9.815], [-0.012, 5.963, 9.839], [2.112, 7.58, 9.874], [2.163, 1.685, 9.89], [0.146, 10.837, 11.588], [-4.269, 4.776, 11.929], [-2.008, 9.128, 11.964], [3.992, 4.589, 11.999], [-1.034, 2.27, 12.035], [0.737, 8.306, 12.084], [-0.107, 4.978, 12.521], [2.463, 2.352, 12.666], [-3.159, 6.961, 12.949], [-8.15, 5.888, 13.988], [4.893, 5.882, 14.151], [-2.393, 1.79, 14.142], [3.357, 9.92, 14.144], [2.076, 7.8, 14.179], [-0.98, 10.014, 14.224], [-0.572, 7.269, 14.272], [-2.574, 4.438, 14.26], [2.236, 5.145, 14.3], [-3.548, 9.292, 14.336], [0.23, 2.481, 14.284], [-5.506, 6.451, 14.402], [2.694, 2.766, 15.378], [-0.2, 4.857, 15.423], [-3.037, 6.846, 15.425], [4.165, 7.91, 15.814], [1.252, 9.939, 15.846], [7.033, 5.878, 15.853], [1.238, 6.851, 16.598], [-1.646, 8.882, 16.589], [4.138, 4.805, 16.564], [-4.514, 4.821, 16.559], [-7.415, 6.846, 16.536], [-1.615, 2.797, 16.594], [-1.63, 5.831, 17.361], [-4.528, 7.884, 17.318], [1.249, 3.786, 17.32], [2.702, 8.906, 17.757], [-0.202, 10.944, 17.763], [5.578, 6.866, 17.765], [-3.823, 5.83, 18.993], [1.969, 1.73, 18.98], [-0.913, 3.777, 19.013], [-3.502, 3.193, 18.992], [-6.407, 5.223, 18.994], [-0.621, 1.138, 18.977], [0.539, 5.835, 19.011], [-2.361, 7.888, 19.004], [3.419, 3.796, 18.991], [3.121, 6.44, 18.979], [0.238, 8.481, 18.987], [6.005, 4.397, 18.994], [2.698, 8.897, 20.205], [-0.196, 10.941, 20.209], [5.589, 6.861, 20.205], [1.251, 3.78, 20.675], [-1.644, 5.834, 20.666], [-4.53, 7.878, 20.67], [-1.642, 2.768, 21.414], [-4.532, 4.811, 21.404], [-7.419, 6.857, 21.393], [1.254, 6.854, 21.413], [-1.643, 8.897, 21.405], [4.141, 4.812, 21.401], [4.145, 7.876, 22.139], [1.255, 9.917, 22.145], [7.024, 5.832, 22.139], [-0.196, 4.813, 22.605], [-3.083, 6.854, 22.603], [2.698, 2.764, 22.6], [1.979, 7.864, 23.813], [-0.929, 9.918, 23.798], [4.851, 5.816, 23.824], [2.266, 5.226, 23.812], [-0.613, 7.275, 23.817], [-3.514, 9.308, 23.815], [-2.362, 1.752, 23.813], [-5.235, 3.803, 23.824], [-8.14, 5.838, 23.789], [0.226, 2.345, 23.807], [-2.653, 4.394, 23.829], [-5.549, 6.442, 23.808], [-0.187, 4.808, 25.056], [-3.081, 6.846, 25.044], [2.679, 2.782, 25.04]]}}], "notes_on_the_results": {"notes": ["at electron barriers under 0.20 eV the Fermi level is inside r²SCAN's own conduction band, whose electrons may hold the barrier up", "the search could add or remove atoms at the chemical potentials given, as if from a reservoir, and the interface energy includes what that gained; had the two crystals been their only source, with pure elements left over, the same cells would give 1.17 J/m², or less if those elements reacted in turn", "the calculated gap is 0.2 to 0.4 eV narrower than the measured one"]}, "run_times": ["structure search with the learned potential PET-MAD (208 atoms): 1,190 s on 16 vCPUs (AMD EPYC).", "r²SCAN relaxation in our DFT code (208 atoms): 286 s on 60 vCPUs (AMD EPYC).", "r²SCAN single point in our DFT code (208 atoms): 1,508 s on 60 vCPUs (AMD EPYC)."]}